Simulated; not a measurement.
{"formula": "Ba2Ag5Zn3", "space_group": "P-4m2", "property": "orbital make-up of the electronic states", "method": {"name": "r²SCAN, with Löwdin's projections of the states", "program": "our DFT code", "known_error": "In our tests on 61 crystals, our DFT code and VASP agreed within 0.05 eV on a centre and 1 point on a share nine times in ten, but another choice of orbitals often changes a share by 10 to 60% of itself, and typically moves a centre by 0.1 eV, or by 0.3 for an early metal's d and 0.7 for a metal's p."}, "notes": ["Our DFT code projects the states on free atoms' orbitals, made orthogonal by Löwdin's method, and our own script averages over energy, so counts and shares are approximate.", "A shell's centre is the mean energy of the middle 80% of its filled states, over all its element's atoms, and its marks are the means around their 10% and 90% points. Its count includes its share of the bonds, so a formally empty shell has one too.", "In our tests against measurement (in arXiv:1505.05245 and arXiv:2007.11150), r²SCAN put the d states of Zn and Cd 1.6 to 3.2 eV too high.", "Energies are from the Fermi level, and states are counted down to −12 eV, or −17 for Ba 5p and Zn 3d. A shell may have gaps between its marks, so its centre is a mean and needn't be a level. Weight in a distant band can pull a mark far out, and the centre too.", "Densities of states are of both spins, and are converged to about 5%, except beside narrow peaks and in dips. Those at the Fermi level are averaged over about 0.1 eV, so beside a steep edge they take in its tail.", "The empty d shell of Ba is projected on for the shares, and not for the counts.", "The d shell of Ba is wide enough to take in part of the neighbours' states, so its weight at the Fermi level can be too high.", "These states are calculated without spin–orbit coupling, which would split Ba 5p."], "caution": "Some of these results are doubtful; see the notes after them.", "values": {"filled_shells": {"Ba 5p": {"electrons_per_atom": 6.0, "centre_eV": -13.89, "lower_mark_eV": -14.0, "upper_mark_eV": -13.8}, "Ag 4d": {"electrons_per_atom": 9.9, "centre_eV": -4.9, "lower_mark_eV": -5.7, "upper_mark_eV": -3.9}, "Zn 3d": {"electrons_per_atom": 10.0, "centre_eV": -7.39, "lower_mark_eV": -7.7, "upper_mark_eV": -6.9}}, "states_at_the_fermi_level_per_eV_per_atom": 0.35, "mean_states_per_eV_per_atom_in_ranges_from_the_fermi_level": {"−1.5 to 0 eV": 0.33, "−0.3 to 0 eV": 0.41, "0 to 0.3 eV": 0.37, "0 to 1.5 eV": 0.53}, "shares_at_the_fermi_level_percent": {"Ba 5d": 36, "Ag 4d": 4, "the rest": 59}, "states_at_the_fermi_level_per_eV_per_atom_of_its_element": {"Ba 5d": 0.63, "Ag 4d": 0.03, "Zn 3d": 0.004}}, "structure": {"cell": {"a": 4.722, "c": 10.579}, "sites": [["Ba", "2g", 0, 0.5, 0.2508], ["Ag", "1a", 0, 0, 0], ["Ag", "1b", 0.5, 0.5, 0], ["Ag", "1c", 0.5, 0.5, 0.5], ["Ag", "2g", 0, 0.5, 0.8565], ["Zn", "1d", 0, 0, 0.5], ["Zn", "2g", 0, 0.5, 0.6075]], "relaxed_in": "r²SCAN", "starting_structure": "a calculated one from the Alexandria database"}, "ground_state": {"method": "r²SCAN", "program": "our DFT code", "energy_above_hull_meV_per_atom": 53, "magnetic_order": "none"}, "notes_on_the_results": {"notes": ["Within 1.5 eV of the Fermi level the density of states, per eV and atom and averaged over about 0.1 eV, is highest (0.74) at +1.00 eV. Within 1.5 eV of the Fermi level it is lowest (0.19) at −1.35 eV.", "The rest of the states lies in shells that aren't named, such as most elements' outer s, or in no orbital, as between the atoms. At the Fermi level it is so large that the named shells are a poor description. Most metals' empty p shells aren't projected on, so their neighbours' counts and shares take in part of that weight."]}, "run_times": {"this_property": ["Our DFT code, r²SCAN single point with density of states, 2 runs (10 atoms, 256 k-points, 1,372-point k-mesh for the density of states): 44 to 69 s each on 16 vCPUs (Intel Xeon).", "Of these, the runs added for the analysis of the shells (methods run: r²SCAN) used 12 vCPU-minutes.", "Of these, the runs added for the analysis of the Fermi level (methods run: r²SCAN) used 18 vCPU-minutes.", "A calculation may also rest on runs that weren't added for it."]}}